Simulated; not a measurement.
{"formula": "BaYAgS3", "space_group": "Cmcm", "property": "electronic permittivity and Born charges", "method": {"name": "HSE06 perturbation theory, with the ions held, on the structure from r²SCAN", "program": "dft", "known_error": "In our tests of HSE06 on 19 crystals without moments, the electronic permittivity was typically 2% from the measured one, and at worst 35% too low."}, "notes": ["The indices and the reflectance, at normal incidence, hold well below the gap and above the vibrations, and the polarisability is by Clausius and Mossotti's relation. A single permittivity is a mean over directions, and the single index and the reflectance follow from the mean electronic permittivity. The principal indices are listed lowest first, and the birefringence is their spread.", "Tensors have x along a and y in the plane of a and b, and a Born tensor is that of the atom at its site's listed position, with a row for each direction of the field. An element's sites are numbered in the structure's order.", "The structure's stability wasn't tested in HSE06.", "The remaining notes are on the crystal's structure and ground state.", "r²SCAN puts Cu's and Ag's filled d levels too high, so such a compound's gap is typically 0.6 to 1.1 eV too narrow, and can close."], "caution": "Some of these results are doubtful; see the notes after them.", "values": {"electronic_permittivity": 5.56, "refractive_index": 2.36, "principal_refractive_indices": [2.279, 2.389, 2.402], "birefringence": 0.123, "reflectance_below_the_gap": 0.163, "electronic_polarisability_Å3_per_formula_unit": 21.1, "electronic_permittivity_tensor": [[5.77, 0, 0], [0, 5.19, 0], [0, 0, 5.71]], "born_charges_e": [{"site": "Ag", "mean": 0.53, "tensor": [[0.56, 0, 0], [0, 0.48, 0], [0, 0, 0.54]]}, {"site": "Ba", "mean": 2.93, "tensor": [[2.6, 0, 0], [0, 3.54, 0], [0, 0, 2.65]]}, {"site": "Y", "mean": 3.69, "tensor": [[4.39, 0, 0], [0, 2.5, -0.06], [0, -0.13, 4.18]]}, {"site": "S1", "mean": -2.37, "tensor": [[-2.17, 0, 0], [0, -2.03, 0], [0, 0, -2.9]]}, {"site": "S2", "mean": -2.39, "tensor": [[-2.69, 0, 0], [0, -2.25, 0.19], [0, 0.29, -2.23]]}]}, "structure": {"cell": {"a": 4.131, "b": 13.728, "c": 10.35}, "sites": [["Ag", "4c", 0, 0.4682, 0.25], ["Ba", "4c", 0, 0.7462, 0.25], ["Y", "4a", 0, 0, 0], ["S", "4c", 0, 0.076, 0.25], ["S", "8f", 0, 0.3666, 0.05]], "relaxed_in": "r²SCAN", "starting_structure": "a calculated one from the Alexandria database"}, "ground_state": {"method": "r²SCAN", "program": "dft", "energy_above_hull_meV_per_atom": 0, "magnetic_order": "none"}, "notes_on_the_results": {"notes": ["Those differ slightly, which adds to the error of any difference between the runs, and can by itself fail a check.", "The field's k-mesh was a little too coarse. So HSE06's response is corrected by two thirds of the change that r²SCAN shows from that mesh to a converged one, since HSE06's electronic permittivity changed by about that share in our tests. Uncorrected, the mean electronic permittivity is 5.48."]}, "run_times": {"this_property": ["HSE06 single point (12 atoms, 20 k-points): 13 s on 16 vCPUs (AMD EPYC).", "HSE06 DFPT permittivity and Born charges with their ground state (12 atoms, 20 k-points): 14 min on 16 vCPUs (AMD EPYC).", "r²SCAN DFPT permittivity and Born charges with their ground state (12 atoms, 20 k-points): 2.0 min on 4 vCPUs (AMD EPYC).", "r²SCAN DFPT permittivity and Born charges with their ground state (12 atoms, 81 k-points, further k-points of its own for the field's response): 25 s on 16 vCPUs (AMD EPYC).", "Together these used 4.1 vCPU-hours."]}}